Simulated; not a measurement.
{"formula": "VFe", "space_group": "Pm-3m", "property": "optical response and colour of a metal", "method": {"name": "r²SCAN", "program": "dft", "known_error": "In our tests on 21 metals, its reflectance near 633 nm missed the measured one by 4 percentage points in the median, but by 19 to 28 in copper, TiN and AuAl₂, and in an earlier test by 38 in VN."}, "notes": ["The spectrum is that of independent particles, without local fields or spin–orbit coupling. The free electrons' damping isn't calculated, but taken as 0.1 eV. The transitions between bands are smeared by 0.1 eV, and their lifetimes, which would smooth peaks and dips, are left out.", "A reflectance is a flat surface's at normal incidence, and the colour is that of its mirror reflection in daylight. They and ε are means over polarisations. The film is free-standing and has that mean ε, and the sunlight is AM1.5G. The sphere is far smaller than the wavelength, and a value for a range is a mean over photon energy. The dip is the lowest clear local minimum from 390 to 750 nm, and its place is only rough.", "These are the figures of the magnetic order that is given, and can change much with that order. The plasma energy and colour can be far off if the moments are false.", "The lowest plasmon is taken as the first energy at which ε₁ rises through zero with an ε₂ under 2, or under 5 if that zero is sharp. The strongest peak of energy loss can lie far higher.", "The remaining notes are on the crystal's structure and ground state.", "r²SCAN puts the magnetic metals Cr, Fe and Co too low in energy beside many of their compounds, so one that has been made can seem unstable, most of all where that element is among its competing phases.", "r²SCAN can give a metal moments that are too large, or that the real one lacks, and can choose the wrong order."], "caution": "The crystal's structure or ground state is in some doubt; see the notes after the results.", "structure": {"cell": {"a": 2.935}, "sites": [["V", "1a", 0, 0, 0], ["Fe", "1b", 0.5, 0.5, 0.5]], "relaxed_in": "r²SCAN", "starting_structure": "a measured one from the Crystallography Open Database"}, "values": {"unscreened_plasma_energy_of_free_electrons_eV": 5.75, "lowest_plasmon_eV": 6.94, "interband_onset_eV": null, "reflectance_percent": {"450 nm": 52, "550 nm": 46, "633 nm": 47, "650 nm": 48}, "permittivity_at_633_nm": {"ε1": 3.5, "ε2": 16}, "dip_in_reflectance": {"wavelength_nm": 580, "reflectance_percent": 45}, "interband_ε2": {"0.5 eV": 39, "0.75 eV": 23, "1 eV": 17, "1.25 eV": 27, "1.5 eV": 22, "2 eV": 16, "3 eV": 24, "5 eV": 9.9}, "colour_CIELAB": {"L*": 74, "a*": 2, "b*": -5, "C*": 6}, "sunlight_absorbed_by_an_opaque_piece_percent": 42, "daylight_through_a_10_nm_film_percent": 25, "absorption_of_a_small_sphere_in_water_um2_per_um3": {"400 to 700 nm": 10, "700 to 1350 nm": 6.2}, "mean_interband_ε2_from_800_to_2500_nm": 25}, "ground_state": {"method": "r²SCAN", "program": "dft", "energy_above_hull_meV_per_atom": 55, "magnetic_order": "ferrimagnetic"}, "notes_on_the_results": {"notes": ["The mean ε₁ first rises through zero at 1.72 eV, but with an ε₂ of 18 that is too damped to count as a plasmon. The lowest zero that is sharp, or has little loss, is the plasmon at 6.94 eV.", "Up to 8 eV, the mean ε₂ of the transitions between bands has local peaks of 28 at 1.3 eV, 26 at 3.3 eV and 8.2 at 7.1 eV. It is already over 1 at 0.3 eV, the lowest energy that is looked at, so no onset is given. A clear window, in which it stays under 1 just above the plasmon, is looked for only where the plasmon lies under 5 eV.", "The absorption of a small sphere of it in water has no strong, clear peak between 0.5 and 5 eV, but rises to 44 μm² per μm³ by 5 eV. The sphere's plasmon needs ε₁ near −3.5 and a small ε₂.", "The remaining notes are on the crystal's structure and ground state.", "Learned potentials relaxed some other structures of this formula and put them higher, and DFT didn't calculate them, so one may still be lower."]}, "run_times": {"this_property": ["r²SCAN single point with independent-particle optics (2 atoms, 8,788 k-points, 19 empty bands, spin-polarised): 3.1 min on 4 vCPUs (AMD EPYC)."]}}